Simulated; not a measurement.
{"formula": "GeV2S4", "space_group": "C2/m", "property": "band gap", "method": {"name": "HSE06, without phonons or spin–orbit coupling", "program": "dft", "known_error": "In our tests HSE06 left no gap in two magnets that are measured to have one of about 1 eV or more."}, "notes": ["The calculation keeps the crystal's symmetry, so it could miss a gap that needs orbitals or charges to order, or atoms to pair.", "The remaining notes are on the crystal's structure and ground state.", "Without a U, r²SCAN can turn an insulating sulfide or selenide with moments into a metal, as r²SCAN did GaV₄S₈ in our tests, though most such metals had no gap in HSE06 either.", "r²SCAN can give a metal moments that are too large, or that the real one lacks, and can choose the wrong order."], "caution": "The crystal's structure or ground state is in some doubt; see the notes after the results.", "values": {"band_gap_eV": 0.0}, "structure": {"cell": {"a": 13.413, "b": 3.454, "c": 5.974, "beta": 112.6}, "sites": [["Ge", "2a", 0, 0, 0], ["V", "4i", 0.263, 0, 0.2967], ["S", "4i", 0.1276, 0, 0.4623], ["S", "4i", 0.3518, 0, 1.0023]], "relaxed_in": "r²SCAN", "starting_structure": "a calculated one from the Alexandria database"}, "ground_state": {"method": "r²SCAN", "program": "dft", "energy_above_hull_meV_per_atom": 92, "band_gap_eV": 0.0, "magnetic_order": "antiferromagnetic", "kind_of_order_is_decided_in_this_method": false}, "notes_on_the_results": {"notes": ["The valence and conduction bands overlap, by at least 0.27 eV.", "The remaining notes are on the crystal's structure and ground state.", "The magnetic order is undecided, since the lowest states are too close to rank with confidence.", "A non-collinear magnetic order, of which none was calculated, is likely to be lower.", "In its magnetic order, a distortion strains the crystal by up to 0.9% and shifts atoms by up to 0.05 Å, which is averaged out in the structure that is given."]}, "run_times": {"this_property": ["HSE06 single point with band energies, 2 runs (14 atoms, 64 k-points, bands at 9 k-points, spin-polarised): 68 s to 2.1 min each on 16 vCPUs (AMD EPYC).", "PBEsol+U single point, 2 runs (14 atoms, 12 k-points, spin-polarised): 8 to 9 s each on 4 vCPUs (AMD EPYC).", "PBEsol+U search for the lowest filling of the orbitals (14 atoms, 12 k-points, spin-polarised, light settings): 95 s on 4 vCPUs (AMD EPYC).", "Together these used 60 vCPU-minutes."]}}